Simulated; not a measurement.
{"formula": "Ba3Ag4As4", "space_group": "Immm", "property": "Bader charges", "method": {"name": "r²SCAN+rVV10, with Bader's analysis of the density", "program": "our DFT code", "known_error": "In our tests on over 100 crystals, our DFT code's and VASP's mean charges of an element differed by 0.01 e in the median, and by about 0.3 e at most, in perchlorates, where our DFT code's match a calculation with all the electrons."}, "notes": ["A Bader charge is not an oxidation state: in a salt it's usually smaller, and in an alloy it also counts how the atoms share the space.", "Our own script averages the atoms' charges, and gives any maximum of the density on a bond between two like atoms of a non-metal or metalloid to those atoms.", "Electrons between the atoms, as in an electride, count as an atom's unless the density has a maximum there."], "structure": {"cell": {"a": 4.824, "b": 7.205, "c": 15.449}, "sites": [["Ba", "2a", 0, 0, 0], ["Ba", "4j", 0.5, 0, 0.3676], ["Ag", "8l", 0, 0.3085, 0.3335], ["As", "4h", 0, 0.1748, 0.5], ["As", "4i", 0, 0, 0.2166]], "relaxed_in": "r²SCAN+rVV10", "starting_structure": "a calculated one from the Open Quantum Materials Database"}, "values": {"mean_charges_e": {"Ba": 1.28, "Ag": -0.04, "As": -0.92}, "mean_basin_volumes_Å3": {"Ba": 25.5, "Ag": 20.9, "As": 27.1}}, "ground_state": {"method": "r²SCAN+rVV10", "program": "our DFT code", "energy_above_hull_meV_per_atom": 33, "magnetic_order": "none"}, "run_times": {"this_property": ["Our DFT code, r²SCAN+rVV10 single point with Bader charges (11 atoms, 320 k-points): 8 s on 16 vCPUs (AMD EPYC)."]}}